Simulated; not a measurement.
{"formula": "Ba8HfTi7O24", "space_group": "I4mm", "property": "shifts of the vibrations at Γ with pressure", "method": {"name": "harmonic modes at Γ, from force constants by perturbation theory in r²SCAN, in cells with 2% less and more volume, with the shape and atoms relaxed", "program": "The DFT code, with our own scripts for the modes and their slopes", "known_error": "In our tests on 14 insulators without moments, half of 62 measured slopes, all under 10 cm⁻¹ per GPa, were met within 0.4, and nine in ten within 1.1."}, "notes": ["A Grüneisen parameter is −d ln ν/d ln V, and a slope is that times the frequency over the bulk modulus, both at zero pressure and 0 K.", "A line whose frequency is imaginary or zero is given no shift.", "In our tests, two codes' Grüneisen parameters differed by up to 0.15 for lines above 170 cm⁻¹, and mostly by up to 0.4 for those from 90 to 150, and none under 90 was compared. For a line near 90 cm⁻¹ that pressure softens fast, they were −5.9 and −4.4.", "Polar modes are taken at their transverse frequencies.", "A negative frequency is an imaginary one.", "The values leave out spin–orbit coupling.", "The remaining notes are on the crystal's structure and ground state.", "The gap in r²SCAN is typically 20 to 30% too narrow, by our tests."], "caution": "Some of these results are doubtful; see the notes after them.", "structure": {"cell": {"a": 8.004, "c": 16.408}, "sites": [["Ba", "8c", 0.2456, 0.2456, 0], ["Ba", "8c", 0.2483, 0.2483, 0.2525], ["Hf", "2a", 0, 0, 0.6262], ["Ti", "2a", 0, 0, 0.1311], ["Ti", "2a", 0, 0, 0.3797], ["Ti", "2a", 0, 0, 0.877], ["Ti", "4b", 0, 0.5, 0.1319], ["Ti", "4b", 0, 0.5, 0.3809], ["O", "2a", 0, 0, 0.2435], ["O", "2a", 0, 0, 0.4927], ["O", "2a", 0, 0, 0.7496], ["O", "2a", 0, 0, 0.9913], ["O", "4b", 0, 0.5, 0.2432], ["O", "4b", 0, 0.5, 0.4914], ["O", "8d", 0.2488, 0, 0.3715], ["O", "8d", 0.2488, 0, 0.1221], ["O", "8d", 0.2513, 0, 0.8718], ["O", "8d", 0.2582, 0, 0.6202]], "relaxed_in": "r²SCAN", "starting_structure": "an ordered model of a disordered alloy, made by putting other elements into a structure from the Materials Project or the Crystallography Open Database and relaxing it with the learned potential PET-OMat"}, "values": {"highest_mode_slope_cm-1_per_GPa": null, "highest_mode_gruneisen_parameter": null, "least_gruneisen_parameter_of_modes_from_50_cm-1": null, "modes": [{"frequency_cm-1": -179, "symmetry": "E", "allowed_in": "Raman and infrared", "gruneisen_parameter": null, "slope_cm-1_per_GPa": null, "kinetic_energy_and_motion": "Ti 52%, O 48%; stretches Ti–O"}, {"frequency_cm-1": -162, "symmetry": "E", "allowed_in": "Raman and infrared", "gruneisen_parameter": null, "slope_cm-1_per_GPa": null, "kinetic_energy_and_motion": "Ti 69%, O 31%; stretches Ti–O"}, {"frequency_cm-1": -144, "symmetry": "E", "allowed_in": "Raman and infrared", "gruneisen_parameter": null, "slope_cm-1_per_GPa": null, "kinetic_energy_and_motion": "Ti 80%, O 20%; stretches Ti–O"}, {"frequency_cm-1": 100, "symmetry": "E", "allowed_in": "Raman and infrared", "gruneisen_parameter": null, "slope_cm-1_per_GPa": null, "kinetic_energy_and_motion": "Ba 93%"}, {"frequency_cm-1": 101, "symmetry": "B2", "allowed_in": "Raman", "gruneisen_parameter": null, "slope_cm-1_per_GPa": null, "kinetic_energy_and_motion": "Ba 100%"}, {"frequency_cm-1": 101, "symmetry": "E", "allowed_in": "Raman and infrared", "gruneisen_parameter": null, "slope_cm-1_per_GPa": null, "kinetic_energy_and_motion": "Ba 95%"}, {"frequency_cm-1": 104, "symmetry": "A2", "allowed_in": "neither Raman nor infrared", "gruneisen_parameter": null, "slope_cm-1_per_GPa": null, "kinetic_energy_and_motion": "Ba 100%"}, {"frequency_cm-1": 105, "symmetry": "A2", "allowed_in": "neither Raman nor infrared", "gruneisen_parameter": null, "slope_cm-1_per_GPa": null, "kinetic_energy_and_motion": "Ba 100%"}, {"frequency_cm-1": 106, "symmetry": "A1", "allowed_in": "Raman and infrared", "gruneisen_parameter": null, "slope_cm-1_per_GPa": null, "kinetic_energy_and_motion": "Ba 57%, Hf 32%"}, {"frequency_cm-1": 107, "symmetry": "E", "allowed_in": "Raman and infrared", "gruneisen_parameter": null, "slope_cm-1_per_GPa": null, "kinetic_energy_and_motion": "Ba 87%"}, {"frequency_cm-1": 108, "symmetry": "B2", "allowed_in": "Raman", "gruneisen_parameter": null, "slope_cm-1_per_GPa": null, "kinetic_energy_and_motion": "Ba 100%"}, {"frequency_cm-1": 109, "symmetry": "E", "allowed_in": "Raman and infrared", "gruneisen_parameter": null, "slope_cm-1_per_GPa": null, "kinetic_energy_and_motion": "Ba 94%"}, {"frequency_cm-1": 110, "symmetry": "B2", "allowed_in": "Raman", "gruneisen_parameter": null, "slope_cm-1_per_GPa": null, "kinetic_energy_and_motion": "Ba 100%"}, {"frequency_cm-1": 116, "symmetry": "B1", "allowed_in": "Raman", "gruneisen_parameter": null, "slope_cm-1_per_GPa": null, "kinetic_energy_and_motion": "Ba 81%"}, {"frequency_cm-1": 118, "symmetry": "B1", "allowed_in": "Raman", "gruneisen_parameter": null, "slope_cm-1_per_GPa": null, "kinetic_energy_and_motion": "Ba 81%"}, {"frequency_cm-1": 119, "symmetry": "A1", "allowed_in": "Raman and infrared", "gruneisen_parameter": null, "slope_cm-1_per_GPa": null, "kinetic_energy_and_motion": "Ba 87%"}, {"frequency_cm-1": 126, "symmetry": "B2", "allowed_in": "Raman", "gruneisen_parameter": null, "slope_cm-1_per_GPa": null, "kinetic_energy_and_motion": "Ba 100%"}, {"frequency_cm-1": 131, "symmetry": "E", "allowed_in": "Raman and infrared", "gruneisen_parameter": null, "slope_cm-1_per_GPa": null, "kinetic_energy_and_motion": "Ba 93%"}, {"frequency_cm-1": 137, "symmetry": "E", "allowed_in": "Raman and infrared", "gruneisen_parameter": null, "slope_cm-1_per_GPa": null, "kinetic_energy_and_motion": "Hf 55%, Ba 26%"}, {"frequency_cm-1": 148, "symmetry": "A1", "allowed_in": "Raman and infrared", "gruneisen_parameter": null, "slope_cm-1_per_GPa": null, "kinetic_energy_and_motion": "Ba 97%"}, {"frequency_cm-1": 157, "symmetry": "A1", "allowed_in": "Raman and infrared", "gruneisen_parameter": null, "slope_cm-1_per_GPa": null, "kinetic_energy_and_motion": "Ba 53%, Hf 21%, O 16%"}, {"frequency_cm-1": 163, "symmetry": "A2", "allowed_in": "neither Raman nor infrared", "gruneisen_parameter": null, "slope_cm-1_per_GPa": null, "kinetic_energy_and_motion": "O 100%"}, {"frequency_cm-1": 173, "symmetry": "E", "allowed_in": "Raman and infrared", "gruneisen_parameter": null, "slope_cm-1_per_GPa": null, "kinetic_energy_and_motion": "O 40%, Ba 32%, Ti 28%"}, {"frequency_cm-1": 173, "symmetry": "E", "allowed_in": "Raman and infrared", "gruneisen_parameter": null, "slope_cm-1_per_GPa": null, "kinetic_energy_and_motion": "O 94%"}, {"frequency_cm-1": 176, "symmetry": "A1", "allowed_in": "Raman and infrared", "gruneisen_parameter": null, "slope_cm-1_per_GPa": null, "kinetic_energy_and_motion": "O 30%, Ba 27%, Hf 25%"}, {"frequency_cm-1": 196, "symmetry": "B1", "allowed_in": "Raman", "gruneisen_parameter": null, "slope_cm-1_per_GPa": null, "kinetic_energy_and_motion": "O 47%, Ti 37%, Ba 17%"}, {"frequency_cm-1": 196, "symmetry": "A2", "allowed_in": "neither Raman nor infrared", "gruneisen_parameter": null, "slope_cm-1_per_GPa": null, "kinetic_energy_and_motion": "O 100%"}, {"frequency_cm-1": 198, "symmetry": "E", "allowed_in": "Raman and infrared", "gruneisen_parameter": null, "slope_cm-1_per_GPa": null, "kinetic_energy_and_motion": "O 72%, Ti 24%"}, {"frequency_cm-1": 204, "symmetry": "B1", "allowed_in": "Raman", "gruneisen_parameter": null, "slope_cm-1_per_GPa": null, "kinetic_energy_and_motion": "O 46%, Ti 38%, Ba 16%"}, {"frequency_cm-1": 213, "symmetry": "A1", "allowed_in": "Raman and infrared", "gruneisen_parameter": null, "slope_cm-1_per_GPa": null, "kinetic_energy_and_motion": "Ti 49%, O 43%"}, {"frequency_cm-1": 224, "symmetry": "A1", "allowed_in": "Raman and infrared", "gruneisen_parameter": null, "slope_cm-1_per_GPa": null, "kinetic_energy_and_motion": "O 49%, Ti 43%"}, {"frequency_cm-1": 226, "symmetry": "A1", "allowed_in": "Raman and infrared", "gruneisen_parameter": null, "slope_cm-1_per_GPa": null, "kinetic_energy_and_motion": "Ti 55%, O 42%"}, {"frequency_cm-1": 228, "symmetry": "E", "allowed_in": "Raman and infrared", "gruneisen_parameter": null, "slope_cm-1_per_GPa": null, "kinetic_energy_and_motion": "O 89%"}, {"frequency_cm-1": 232, "symmetry": "E", "allowed_in": "Raman and infrared", "gruneisen_parameter": null, "slope_cm-1_per_GPa": null, "kinetic_energy_and_motion": "O 89%"}, {"frequency_cm-1": 253, "symmetry": "E", "allowed_in": "Raman and infrared", "gruneisen_parameter": null, "slope_cm-1_per_GPa": null, "kinetic_energy_and_motion": "O 85%"}, {"frequency_cm-1": 267, "symmetry": "A1", "allowed_in": "Raman and infrared", "gruneisen_parameter": null, "slope_cm-1_per_GPa": null, "kinetic_energy_and_motion": "Ti 65%, O 31%"}, {"frequency_cm-1": 271, "symmetry": "E", "allowed_in": "Raman and infrared", "gruneisen_parameter": null, "slope_cm-1_per_GPa": null, "kinetic_energy_and_motion": "O 72%, Ti 22%"}, {"frequency_cm-1": 278, "symmetry": "E", "allowed_in": "Raman and infrared", "gruneisen_parameter": null, "slope_cm-1_per_GPa": null, "kinetic_energy_and_motion": "O 77%, Ti 19%"}, {"frequency_cm-1": 281, "symmetry": "B1", "allowed_in": "Raman", "gruneisen_parameter": null, "slope_cm-1_per_GPa": null, "kinetic_energy_and_motion": "O 98%"}, {"frequency_cm-1": 287, "symmetry": "E", "allowed_in": "Raman and infrared", "gruneisen_parameter": null, "slope_cm-1_per_GPa": null, "kinetic_energy_and_motion": "O 69%, Ti 29%"}, {"frequency_cm-1": 298, "symmetry": "E", "allowed_in": "Raman and infrared", "gruneisen_parameter": null, "slope_cm-1_per_GPa": null, "kinetic_energy_and_motion": "O 92%"}, {"frequency_cm-1": 299, "symmetry": "E", "allowed_in": "Raman and infrared", "gruneisen_parameter": null, "slope_cm-1_per_GPa": null, "kinetic_energy_and_motion": "O 95%"}, {"frequency_cm-1": 311, "symmetry": "A1", "allowed_in": "Raman and infrared", "gruneisen_parameter": null, "slope_cm-1_per_GPa": null, "kinetic_energy_and_motion": "O 57%, Ti 40%"}, {"frequency_cm-1": 317, "symmetry": "B1", "allowed_in": "Raman", "gruneisen_parameter": null, "slope_cm-1_per_GPa": null, "kinetic_energy_and_motion": "O 99%"}, {"frequency_cm-1": 326, "symmetry": "B2", "allowed_in": "Raman", "gruneisen_parameter": null, "slope_cm-1_per_GPa": null, "kinetic_energy_and_motion": "O 100%"}, {"frequency_cm-1": 328, "symmetry": "E", "allowed_in": "Raman and infrared", "gruneisen_parameter": null, "slope_cm-1_per_GPa": null, "kinetic_energy_and_motion": "O 98%"}, {"frequency_cm-1": 338, "symmetry": "A1", "allowed_in": "Raman and infrared", "gruneisen_parameter": null, "slope_cm-1_per_GPa": null, "kinetic_energy_and_motion": "O 61%, Ti 36%"}, {"frequency_cm-1": 341, "symmetry": "E", "allowed_in": "Raman and infrared", "gruneisen_parameter": null, "slope_cm-1_per_GPa": null, "kinetic_energy_and_motion": "O 94%"}, {"frequency_cm-1": 347, "symmetry": "A2", "allowed_in": "neither Raman nor infrared", "gruneisen_parameter": null, "slope_cm-1_per_GPa": null, "kinetic_energy_and_motion": "O 100%"}, {"frequency_cm-1": 347, "symmetry": "B2", "allowed_in": "Raman", "gruneisen_parameter": null, "slope_cm-1_per_GPa": null, "kinetic_energy_and_motion": "O 100%"}, {"frequency_cm-1": 347, "symmetry": "A2", "allowed_in": "neither Raman nor infrared", "gruneisen_parameter": null, "slope_cm-1_per_GPa": null, "kinetic_energy_and_motion": "O 100%"}, {"frequency_cm-1": 349, "symmetry": "B1", "allowed_in": "Raman", "gruneisen_parameter": null, "slope_cm-1_per_GPa": null, "kinetic_energy_and_motion": "O 80%, Ti 19%"}, {"frequency_cm-1": 355, "symmetry": "B1", "allowed_in": "Raman", "gruneisen_parameter": null, "slope_cm-1_per_GPa": null, "kinetic_energy_and_motion": "O 82%, Ti 17%"}, {"frequency_cm-1": 359, "symmetry": "B1", "allowed_in": "Raman", "gruneisen_parameter": null, "slope_cm-1_per_GPa": null, "kinetic_energy_and_motion": "O 97%; stretches Ti–O"}, {"frequency_cm-1": 365, "symmetry": "A1", "allowed_in": "Raman and infrared", "gruneisen_parameter": null, "slope_cm-1_per_GPa": null, "kinetic_energy_and_motion": "O 71%, Ti 27%"}, {"frequency_cm-1": 382, "symmetry": "E", "allowed_in": "Raman and infrared", "gruneisen_parameter": null, "slope_cm-1_per_GPa": null, "kinetic_energy_and_motion": "Ti 83%"}, {"frequency_cm-1": 389, "symmetry": "E", "allowed_in": "Raman and infrared", "gruneisen_parameter": null, "slope_cm-1_per_GPa": null, "kinetic_energy_and_motion": "O 84%, Ti 16%"}, {"frequency_cm-1": 394, "symmetry": "E", "allowed_in": "Raman and infrared", "gruneisen_parameter": null, "slope_cm-1_per_GPa": null, "kinetic_energy_and_motion": "O 78%, Ti 21%"}, {"frequency_cm-1": 410, "symmetry": "E", "allowed_in": "Raman and infrared", "gruneisen_parameter": null, "slope_cm-1_per_GPa": null, "kinetic_energy_and_motion": "O 90%"}, {"frequency_cm-1": 421, "symmetry": "E", "allowed_in": "Raman and infrared", "gruneisen_parameter": null, "slope_cm-1_per_GPa": null, "kinetic_energy_and_motion": "O 90%"}, {"frequency_cm-1": 425, "symmetry": "E", "allowed_in": "Raman and infrared", "gruneisen_parameter": null, "slope_cm-1_per_GPa": null, "kinetic_energy_and_motion": "O 92%"}, {"frequency_cm-1": 430, "symmetry": "B1", "allowed_in": "Raman", "gruneisen_parameter": null, "slope_cm-1_per_GPa": null, "kinetic_energy_and_motion": "O 95%; stretches Ti–O"}, {"frequency_cm-1": 432, "symmetry": "B2", "allowed_in": "Raman", "gruneisen_parameter": null, "slope_cm-1_per_GPa": null, "kinetic_energy_and_motion": "O 100%"}, {"frequency_cm-1": 435, "symmetry": "E", "allowed_in": "Raman and infrared", "gruneisen_parameter": null, "slope_cm-1_per_GPa": null, "kinetic_energy_and_motion": "Ti 58%, O 38%"}, {"frequency_cm-1": 453, "symmetry": "E", "allowed_in": "Raman and infrared", "gruneisen_parameter": null, "slope_cm-1_per_GPa": null, "kinetic_energy_and_motion": "O 95%; stretches Ti–O"}, {"frequency_cm-1": 466, "symmetry": "A1", "allowed_in": "Raman and infrared", "gruneisen_parameter": null, "slope_cm-1_per_GPa": null, "kinetic_energy_and_motion": "O 92%; stretches Ti–O"}, {"frequency_cm-1": 471, "symmetry": "B2", "allowed_in": "Raman", "gruneisen_parameter": null, "slope_cm-1_per_GPa": null, "kinetic_energy_and_motion": "O 100%"}, {"frequency_cm-1": 480, "symmetry": "A1", "allowed_in": "Raman and infrared", "gruneisen_parameter": null, "slope_cm-1_per_GPa": null, "kinetic_energy_and_motion": "O 83%, Ti 16%"}, {"frequency_cm-1": 495, "symmetry": "A1", "allowed_in": "Raman and infrared", "gruneisen_parameter": null, "slope_cm-1_per_GPa": null, "kinetic_energy_and_motion": "O 82%, Ti 18%; stretches Ti–O"}, {"frequency_cm-1": 496, "symmetry": "E", "allowed_in": "Raman and infrared", "gruneisen_parameter": null, "slope_cm-1_per_GPa": null, "kinetic_energy_and_motion": "O 67%, Ti 31%"}, {"frequency_cm-1": 500, "symmetry": "E", "allowed_in": "Raman and infrared", "gruneisen_parameter": null, "slope_cm-1_per_GPa": null, "kinetic_energy_and_motion": "O 93%; stretches Ti–O"}, {"frequency_cm-1": 506, "symmetry": "E", "allowed_in": "Raman and infrared", "gruneisen_parameter": null, "slope_cm-1_per_GPa": null, "kinetic_energy_and_motion": "O 62%, Ti 37%"}, {"frequency_cm-1": 526, "symmetry": "A1", "allowed_in": "Raman and infrared", "gruneisen_parameter": null, "slope_cm-1_per_GPa": null, "kinetic_energy_and_motion": "O 76%, Ti 24%; stretches Ti–O"}, {"frequency_cm-1": 537, "symmetry": "B1", "allowed_in": "Raman", "gruneisen_parameter": null, "slope_cm-1_per_GPa": null, "kinetic_energy_and_motion": "O 80%, Ti 19%; stretches Ti–O"}, {"frequency_cm-1": 544, "symmetry": "A1", "allowed_in": "Raman and infrared", "gruneisen_parameter": null, "slope_cm-1_per_GPa": null, "kinetic_energy_and_motion": "O 94%; stretches Ti–O"}, {"frequency_cm-1": 563, "symmetry": "A1", "allowed_in": "Raman and infrared", "gruneisen_parameter": null, "slope_cm-1_per_GPa": null, "kinetic_energy_and_motion": "O 78%, Ti 22%; stretches Ti–O"}, {"frequency_cm-1": 582, "symmetry": "B1", "allowed_in": "Raman", "gruneisen_parameter": null, "slope_cm-1_per_GPa": null, "kinetic_energy_and_motion": "O 80%, Ti 20%; stretches Ti–O"}, {"frequency_cm-1": 698, "symmetry": "A1", "allowed_in": "Raman and infrared", "gruneisen_parameter": null, "slope_cm-1_per_GPa": null, "kinetic_energy_and_motion": "O 96%; stretches Ti–O"}, {"frequency_cm-1": 705, "symmetry": "A1", "allowed_in": "Raman and infrared", "gruneisen_parameter": null, "slope_cm-1_per_GPa": null, "kinetic_energy_and_motion": "O 97%; stretches Ti–O"}, {"frequency_cm-1": 721, "symmetry": "B1", "allowed_in": "Raman", "gruneisen_parameter": null, "slope_cm-1_per_GPa": null, "kinetic_energy_and_motion": "O 92%; stretches Ti–O"}, {"frequency_cm-1": 735, "symmetry": "A1", "allowed_in": "Raman and infrared", "gruneisen_parameter": null, "slope_cm-1_per_GPa": null, "kinetic_energy_and_motion": "O 96%; stretches Ti–O"}, {"frequency_cm-1": 753, "symmetry": "B1", "allowed_in": "Raman", "gruneisen_parameter": null, "slope_cm-1_per_GPa": null, "kinetic_energy_and_motion": "O 95%; stretches Ti–O"}, {"frequency_cm-1": 759, "symmetry": "A1", "allowed_in": "Raman and infrared", "gruneisen_parameter": null, "slope_cm-1_per_GPa": null, "kinetic_energy_and_motion": "O 84%, Ti 16%; stretches Ti–O"}, {"frequency_cm-1": 802, "symmetry": "A1", "allowed_in": "Raman and infrared", "gruneisen_parameter": null, "slope_cm-1_per_GPa": null, "kinetic_energy_and_motion": "O 98%; stretches Ti–O"}], "bulk_modulus_GPa": 124, "percent_change_of_axes_for_1_percent_of_volume": {"a": 0.15, "c": 0.7}}, "ground_state": {"method": "r²SCAN", "program": "dft", "energy_above_hull_meV_per_atom": 6, "magnetic_order": "none"}, "notes_on_the_results": {"notes": ["The lines at 213 and 365 cm⁻¹ move too unevenly on the two sides to have a single slope. Squeezing and stretching give Grüneisen parameters of 3.74 and 1.60 at 213 cm⁻¹; 1.35 and 0.80 at 365 cm⁻¹. Any other figure for such a line is the mean of the two sides', and counts as no value.", "An imaginary frequency means that in r²SCAN the crystal would distort along that vibration. Moving the atoms along the vibration at 179i cm⁻¹ would lower the space group to Cm, or further, depending on how its components are combined.", "No shift counts as a value, since the structure is unstable as calculated.", "Its harmonic spectrum, by frozen waves, has a mode of 179i cm⁻¹ at Γ, so the crystal may distort at 0 K, and all of this is for the undistorted structure."]}, "run_times": {"this_property": ["r²SCAN relaxation in a fixed cell, 7 runs (40 atoms, 75 k-points): from 24 s (1 step) to 66 s (5 steps) on 16 vCPUs (AMD EPYC), summing to 6.3 min.", "r²SCAN DFPT Γ-point phonons with their ground state, 3 runs (40 atoms, 32 k-points): 3.2 to 3.9 min each on 16 vCPUs (AMD EPYC), summing to 11 min.", "Together these used 4.6 vCPU-hours."]}}